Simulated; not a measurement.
{"material": "amorphous Tm₀.₅Zn₀.₅O₀.₉₁N₀.₂₃ on 4H-SiC", "family": "amorphous insulators on GaN and silicon carbide", "design": {"channel": "4H-SiC", "host": "Tm", "guest": "Zn", "share": 0.5, "nitrogen": 0.2}, "what": "one cell of amorphous Tm₀.₅Zn₀.₅O₀.₉₁N₀.₂₃", "formula": "Tm27Zn27N13O48", "method": "Quenched from the melt with the learned potential PET-MAD, which also gave the vibrations, and relaxed with its cell in r²SCAN (our DFT code). The gap with vibrations is from one snapshot, so its difference from the gap at rest is noisy. A gap is at Γ. It passes over one filled level for every 20 anions, and up to as many empty ones that are spread over fewer than ten atoms. The optical permittivity is from r²SCAN in VASP.", "check_against_measurements": {"summary": "Barriers for holes were compared with 18 photoemission values from three groups, mostly of simple oxides on GaN. A change of insulator within one group's values was 0.63 eV off, against 1.03 eV for predicting no change, but among the metal oxides alone it was hardly better than predicting no change. Barriers for electrons failed the same check (1.6 eV off, no better than no change), and oxynitrides, the interface's own dipole and the other properties are unchecked.", "properties": {"barrier for holes": {"bar": "missed, with an error in a change of 0.63 eV, where 0.5 was allowed and predicting no change gives 1.03", "least_change_taken_as_resolved": "0.65 eV"}}, "failed": {"barrier for electrons": "an error in a change of 1.63 eV, against a bar of 0.50 and 1.60 for predicting no change"}}, "known_limit": "Against 12 measured cases on GaN and SiC, ten of this method's conduction edges were within about 0.8 eV, as often high as low. MgO's was about 3 eV too low, and that of an oxide of Al and Ti 1.5 eV too high. So a change in the barrier for electrons between insulators was no better than predicting none. Where our DFT code holds a lanthanide's 4f shell in the core, it uses pslibrary's PAW files with an added f projector. That projector was set by agreement with VASP, so a repeat in VASP isn't wholly independent.", "caveats": ["The learned potential treated Tm as Lu. DFT has Tm with its 4f shell in the core, so the edges leave out any 4f levels.", "By our own rule, a cell is partly crystallised if its cations' strongest Bragg peak is over half a perfect crystal's. Glassy ones have 0.15 to 0.4 of it, and some lie between.", "The hybrid's gaps of these glasses can miss those of real films by about 2 eV either way. Silica's is 9.9 eV against a measured 8.9 (Afanas'ev and Stesmans, 2000), and MgO's barriers on GaN are 2.3 eV for holes and 0.1 for electrons, against a measured 1.2 and 2.8 (Supardan and colleagues, 2019)."], "quench_ps": 15.3, "partly_crystallised": false, "density_g_cm3": 7.854, "optical_permittivity_zz": 4.503, "gap_ev": {"r2scan": 2.201, "hse06": 3.112, "dielectric_dependent_pbe0": 3.608, "dielectric_dependent_pbe0_with_vibrations": 3.326}, "cations": {"Tm": {"anions_around": 6.148, "median_bond_angstrom": 2.249}, "Zn": {"anions_around": 3.667, "median_bond_angstrom": 1.997}}, "largest_force_left_ev_angstrom": 0.035, "structure_from_learned_potential": {"lattice_angstrom": [[11.548, 0.0, 0.0], [0.0, 11.548, 0.0], [0.0, 0.0, 11.548]], "sites_fractional": [["N", 0.169, 0.518, 0.3917], ["Tm", 0.1672, 0.1029, 0.3723], ["N", 0.7597, 0.2663, 0.6405], ["O", 0.7213, 0.5139, 0.5477], ["Tm", 0.1117, 0.3943, 0.5468], ["O", 0.346, 0.8924, 0.0161], ["Zn", 0.5297, 0.9337, 0.639], ["Zn", 0.9358, 0.8054, 0.0437], ["Zn", 0.7516, 0.1304, 0.767], ["Zn", 0.0954, 0.435, 0.0431], ["O", 0.4575, 0.1434, 0.3204], ["Tm", 0.6962, 0.4304, 0.7248], ["O", 0.1209, 0.0852, 0.0095], ["Zn", 0.7061, 0.8046, 0.975], ["O", 0.6149, 0.0805, 0.868], ["Zn", 0.5703, 0.9375, 0.2166], ["Tm", 0.4055, 0.4448, 0.0417], ["Tm", 0.2492, 0.1955, 0.9165], ["N", 0.0626, 0.5718, 0.6535], ["Zn", 0.7949, 0.6677, 0.5149], ["N", 0.8384, 0.9068, 0.9358], ["N", 0.5072, 0.8298, 0.755], ["Zn", 0.5568, 0.5531, 0.5428], ["Zn", 0.4041, 0.2094, 0.1794], ["O", 0.0799, 0.8728, 0.7113], ["Zn", 0.9086, 0.6078, 0.704], ["O", 0.298, 0.2425, 0.7436], ["O", 0.0631, 0.5687, 0.937], ["Zn", 0.3207, 0.5376, 0.4777], ["O", 0.8364, 0.0172, 0.6591], ["Zn", 0.5343, 0.7341, 0.378], ["Zn", 0.6158, 0.187, 0.6004], ["N", 0.5855, 0.0327, 0.5265], ["O", 0.0572, 0.3806, 0.1987], ["O", 0.2547, 0.7555, 0.1878], ["O", 0.6785, 0.3279, 0.3314], ["O", 0.574, 0.3338, 0.8183], ["Tm", 0.1959, 0.6759, 0.01], ["Zn", 0.4469, 0.9955, 0.4269], ["N", 0.807, 0.7454, 0.67], ["Zn", 0.102, 0.6385, 0.5015], ["Tm", 0.4402, 0.6467, 0.8266], ["Tm", 0.4231, 0.3712, 0.7107], ["O", 0.4143, 0.3829, 0.232], ["Tm", 0.1824, 0.4841, 0.8018], ["Tm", 0.5664, 0.4793, 0.2838], ["Zn", 0.8935, 0.5456, 0.9668], ["O", 0.4005, 0.2439, 0.0148], ["O", 0.8917, 0.1037, 0.1133], ["Zn", 0.5625, 0.2319, 0.9432], ["O", 0.5322, 0.5381, 0.702], ["Tm", 0.7775, 0.6946, 0.2468], ["O", 0.6494, 0.2086, 0.084], ["O", 0.0332, 0.6389, 0.1964], ["Tm", 0.8944, 0.0211, 0.2833], ["Tm", 0.1935, 0.9404, 0.1063], ["O", 0.8072, 0.666, 0.0502], ["O", 0.879, 0.1505, 0.8734], ["O", 0.8517, 0.4839, 0.8051], ["O", 0.2766, 0.4639, 0.6264], ["Tm", 0.7226, 0.0454, 0.0371], ["Tm", 0.2314, 0.3724, 0.2749], ["O", 0.6967, 0.7705, 0.4123], ["Tm", 0.2176, 0.107, 0.6567], ["Tm", 0.9208, 0.1801, 0.5517], ["N", 0.0944, 0.835, 0.9907], ["N", 0.1675, 0.7858, 0.4582], ["O", 0.2263, 0.1913, 0.2064], ["O", 0.6251, 0.6703, 0.892], ["Zn", 0.1933, 0.6105, 0.2504], ["O", 0.5, 0.2995, 0.5524], ["Zn", 0.7717, 0.3701, 0.475], ["O", 0.1037, 0.9586, 0.2652], ["Tm", 0.7498, 0.3514, 0.1339], ["Tm", 0.4412, 0.7714, 0.126], ["N", 0.1221, 0.3297, 0.9169], ["Zn", 0.6586, 0.7547, 0.7435], ["Zn", 0.2959, 0.8162, 0.3646], ["O", 0.9275, 0.8981, 0.4354], ["O", 0.5948, 0.4489, 0.0902], ["Tm", 0.472, 0.9559, 0.8965], ["O", 0.3156, 0.0669, 0.5075], ["Tm", 0.9001, 0.8841, 0.7613], ["Tm", 0.0435, 0.2081, 0.1383], ["O", 0.4077, 0.6355, 0.0113], ["Tm", 0.9509, 0.3129, 0.8397], ["N", 0.582, 0.8967, 0.0514], ["Tm", 0.6402, 0.1518, 0.3564], ["O", 0.7023, 0.0277, 0.2384], ["O", 0.0473, 0.271, 0.6724], ["O", 0.2234, 0.2781, 0.4401], ["O", 0.9418, 0.3678, 0.4609], ["Tm", 0.7631, 0.9283, 0.5112], ["O", 0.0061, 0.1672, 0.3164], ["O", 0.2508, 0.6773, 0.8242], ["Zn", 0.9598, 0.0335, 0.9671], ["O", 0.357, 0.4669, 0.8629], ["O", 0.2422, 0.5037, 0.1184], ["O", 0.8021, 0.097, 0.4316], ["N", 0.4477, 0.8682, 0.3143], ["Zn", 0.6457, 0.596, 0.0387], ["O", 0.9173, 0.6553, 0.4003], ["N", 0.4655, 0.5837, 0.4149], ["Tm", 0.0287, 0.7889, 0.313], ["O", 0.8836, 0.379, 0.0159], ["O", 0.5908, 0.6622, 0.204], ["Tm", 0.9632, 0.4952, 0.3115], ["O", 0.0776, 0.0707, 0.5386], ["Zn", 0.1703, 0.9056, 0.8604], ["O", 0.8826, 0.8434, 0.2041], ["Zn", 0.1365, 0.7149, 0.7089], ["O", 0.7866, 0.5069, 0.2493], ["Zn", 0.3841, 0.2268, 0.4635], ["Zn", 0.0722, 0.9028, 0.5339], ["O", 0.2781, 0.0215, 0.8142]]}, "structure_after_r2scan": {"lattice_angstrom": [[11.444, 0.071, 0.24], [0.071, 11.789, 0.046], [0.24, 0.046, 11.41]], "sites_fractional": [["N", 0.1673, 0.5012, 0.3934], ["Tm", 0.1743, 0.0965, 0.3667], ["N", 0.7563, 0.2658, 0.6338], ["O", 0.7217, 0.514, 0.5421], ["Tm", 0.1167, 0.3849, 0.5523], ["O", 0.3435, 0.8845, 0.0286], ["Zn", 0.5209, 0.9394, 0.6421], ["Zn", 0.9356, 0.8172, 0.0381], ["Zn", 0.7535, 0.1318, 0.7593], ["Zn", 0.1014, 0.433, 0.0375], ["O", 0.454, 0.1407, 0.32], ["Tm", 0.6952, 0.4335, 0.7233], ["O", 0.1008, 0.106, 0.9953], ["Zn", 0.7055, 0.8122, 0.9761], ["O", 0.606, 0.0829, 0.8697], ["Zn", 0.5674, 0.9356, 0.2228], ["Tm", 0.4126, 0.45, 0.0339], ["Tm", 0.2455, 0.2083, 0.9136], ["N", 0.064, 0.5771, 0.6539], ["Zn", 0.7976, 0.6662, 0.5173], ["N", 0.8387, 0.9191, 0.9381], ["N", 0.5049, 0.8335, 0.7576], ["Zn", 0.5549, 0.5583, 0.5439], ["Zn", 0.4568, 0.2226, 0.1713], ["O", 0.0943, 0.8931, 0.7081], ["Zn", 0.91, 0.6127, 0.7108], ["O", 0.3027, 0.2272, 0.7347], ["O", 0.0639, 0.5792, 0.9467], ["Zn", 0.3155, 0.5347, 0.4747], ["O", 0.8363, 0.0108, 0.6655], ["Zn", 0.5375, 0.7321, 0.3816], ["Zn", 0.6114, 0.1859, 0.6045], ["N", 0.5824, 0.0349, 0.5284], ["O", 0.0619, 0.3777, 0.1982], ["O", 0.2556, 0.7409, 0.2139], ["O", 0.6837, 0.3224, 0.3285], ["O", 0.5674, 0.345, 0.823], ["Tm", 0.1866, 0.6813, 0.0341], ["Zn", 0.445, 0.9924, 0.4306], ["N", 0.8113, 0.7479, 0.6701], ["Zn", 0.0786, 0.6237, 0.4898], ["Tm", 0.4381, 0.6541, 0.8277], ["Tm", 0.4151, 0.3705, 0.712], ["O", 0.4254, 0.3827, 0.2307], ["Tm", 0.1771, 0.5143, 0.8001], ["Tm", 0.5724, 0.4814, 0.2847], ["Zn", 0.8972, 0.5437, 0.9719], ["O", 0.3953, 0.2568, 0.0116], ["O", 0.8769, 0.1166, 0.1204], ["Zn", 0.5552, 0.2295, 0.9343], ["O", 0.5323, 0.5404, 0.7042], ["Tm", 0.7835, 0.6908, 0.2456], ["O", 0.6232, 0.2114, 0.0953], ["O", 0.0485, 0.6332, 0.1914], ["Tm", 0.8937, 0.0121, 0.2814], ["Tm", 0.1911, 0.9701, 0.0881], ["O", 0.8116, 0.6717, 0.0468], ["O", 0.8497, 0.168, 0.8875], ["O", 0.85, 0.4824, 0.8078], ["O", 0.2748, 0.4594, 0.626], ["Tm", 0.7129, 0.0522, 0.0371], ["Tm", 0.239, 0.3546, 0.2673], ["O", 0.6992, 0.7676, 0.416], ["Tm", 0.2016, 0.0913, 0.6669], ["Tm", 0.9269, 0.1799, 0.5281], ["N", 0.0983, 0.842, 0.0007], ["N", 0.1675, 0.7715, 0.4807], ["O", 0.2147, 0.1818, 0.1946], ["O", 0.6224, 0.6813, 0.8957], ["Zn", 0.2054, 0.5903, 0.2568], ["O", 0.4969, 0.2964, 0.5507], ["Zn", 0.7678, 0.3656, 0.4763], ["O", 0.1092, 0.9566, 0.2585], ["Tm", 0.7478, 0.3457, 0.1327], ["Tm", 0.4403, 0.7692, 0.1341], ["N", 0.1235, 0.3471, 0.8948], ["Zn", 0.6589, 0.7611, 0.7442], ["Zn", 0.299, 0.8022, 0.3787], ["O", 0.93, 0.8892, 0.4323], ["O", 0.6033, 0.454, 0.0854], ["Tm", 0.4642, 0.9575, 0.9009], ["O", 0.3099, 0.0605, 0.5141], ["Tm", 0.9104, 0.8811, 0.7624], ["Tm", 0.0323, 0.2125, 0.1449], ["O", 0.4003, 0.6397, 0.0153], ["Tm", 0.9483, 0.3141, 0.835], ["N", 0.5796, 0.9014, 0.056], ["Tm", 0.6398, 0.1483, 0.3593], ["O", 0.7002, 0.0232, 0.2387], ["O", 0.0427, 0.2504, 0.6682], ["O", 0.2221, 0.2678, 0.4379], ["O", 0.9435, 0.3655, 0.4606], ["Tm", 0.7637, 0.9233, 0.5189], ["O", 0.0019, 0.1593, 0.3266], ["O", 0.2498, 0.7039, 0.809], ["Zn", 0.9474, 0.0502, 0.9621], ["O", 0.3522, 0.4819, 0.8586], ["O", 0.2473, 0.4911, 0.1188], ["O", 0.7997, 0.0849, 0.432], ["N", 0.4472, 0.8635, 0.3244], ["Zn", 0.6532, 0.6, 0.0365], ["O", 0.9249, 0.6509, 0.3967], ["N", 0.4642, 0.5843, 0.4154], ["Tm", 0.045, 0.785, 0.3012], ["O", 0.8935, 0.3795, 0.0223], ["O", 0.5958, 0.6621, 0.205], ["Tm", 0.9651, 0.4884, 0.3108], ["O", 0.0757, 0.0641, 0.5313], ["Zn", 0.1889, 0.8741, 0.8532], ["O", 0.8917, 0.8369, 0.2064], ["Zn", 0.1665, 0.7293, 0.6586], ["O", 0.7877, 0.5042, 0.2458], ["Zn", 0.3807, 0.2166, 0.4741], ["Zn", 0.0678, 0.9024, 0.5277], ["O", 0.281, 0.0175, 0.8348]]}, "run_times": ["r²SCAN and HSE06 on the channel's crystal in our DFT code (8 atoms): 8 s on 16 vCPUs (Intel Xeon).", "melt, quench and vibrations of the glass with PET-MAD, 6 runs (115 atoms): 1,995 to 2,146 s each on 4 vCPUs (AMD EPYC).", "r²SCAN relaxation of the glass in our DFT code, 6 runs (115 atoms): 164 to 689 s each on 16 vCPUs (AMD EPYC, Intel Xeon).", "levels of the glass in our DFT code, once with HSE06 and twice with dielectric-dependent PBE0, 6 runs (115 atoms): 320 to 669 s each on 16 vCPUs (AMD EPYC, Intel Xeon).", "melt and quench of the insulator on the channel with PET-MAD, 10 runs (290 atoms): 926 to 1,637 s each on 16 vCPUs (AMD EPYC).", "r²SCAN relaxation of the stack in our DFT code, 10 runs (386 atoms): 389 to 880 s each on 16 vCPUs (AMD EPYC, Intel Xeon)."]}